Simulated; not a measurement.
{"formula": "PtCu2Au6", "space_group": "C2/m", "property": "Mössbauer parameters", "of": {"nucleus": "197Au"}, "method": {"name": "r²SCAN", "program": "dft", "known_error": "Those of linear gold(I) were 11 to 38% too small, and those of square-planar gold(III) up to 1.9 mm/s off, most of all where the measured one is near zero."}, "notes": ["Spin–orbit coupling is left out, which can move the gradients at and beside Pt and Au. In our tests it moved some heavy elements' by next to nothing, and Bi's in Bi₂Se₃ by over half.", "Where the asymmetry is near 1, the signs and Vzz's axis say little."], "values": {"sites": {"Au1": {"isomer_shift_mm_per_s": null, "quadrupole_splitting_mm_per_s": -0.94, "Vzz_1e21_V_per_m2": -8.88, "asymmetry": 0.08, "Vzz_axis": "towards a neighbouring Au"}, "Au2": {"isomer_shift_mm_per_s": null, "quadrupole_splitting_mm_per_s": 0.5, "Vzz_1e21_V_per_m2": 4.16, "asymmetry": 0.93, "Vzz_axis": "along c (along its bonds to Au and Cu)"}, "Au3": {"isomer_shift_mm_per_s": null, "quadrupole_splitting_mm_per_s": 0.6, "Vzz_1e21_V_per_m2": 5.18, "asymmetry": 0.72, "Vzz_axis": "at 20° to its shortest bond (to Cu)"}}}, "structure": {"cell": {"a": 9.039, "b": 4.04, "c": 8.463, "beta": 111.63}, "sites": [["Pt", "2a", 0, 0, 0], ["Cu", "4i", 0.3416, 0, 0.4436], ["Au", "4i", 0.0207, 0, 0.3481], ["Au", "4i", 0.3185, 0, 0.7599], ["Au", "4i", 0.3385, 0, 0.1171]], "relaxed_in": "r²SCAN", "starting_structure": "a calculated one from the Alexandria database"}, "ground_state": {"method": "r²SCAN", "program": "dft", "energy_above_hull_meV_per_atom": 48, "magnetic_order": "none"}, "notes_on_the_results": {"notes": ["The parameters are for atoms at rest. Velocities are for the γ ray of 77.3 keV. The splitting has the sign of eQVzz, for the ground level's tabulated quadrupole moment Q of +547 mb (Stone, IAEA, INDC(NDS)-0833, 2021). A site's number counts its element's sites in the structure's order.", "At Au1 the isomer shift comes out as +0.56 mm/s.", "At Au2 the isomer shift comes out as −0.01 mm/s.", "At Au3 the isomer shift comes out as −0.39 mm/s.", "By Löwdin's projections in the DFT code, Au1's d orbitals hold 9.75 electrons, and dxy + dx²−y² − (dxz + dyz)/2 − dz² is +0.02, with z along the axis of Vzz; Au2's d orbitals hold 9.76 electrons, and dxy + dx²−y² − (dxz + dyz)/2 − dz² is −0.01, with z along the axis of Vzz; Au3's d orbitals hold 9.75 electrons, and dxy + dx²−y² − (dxz + dyz)/2 − dz² is −0.01, with z along the axis of Vzz. These counts move charge from anions to cations, so they compare only between sites with like neighbours, and to about 0.03 electron. A positive imbalance makes Vzz more positive, but uneven p orbitals, which aren't counted, often outweigh it.", "The isomer shift is against a source in Pt, from the density at the nucleus by a straight line that is fitted to the measured shifts of 12 sites. It misses those by nearly a fifth of their range, so the shift isn't given as a value."]}, "run_times": {"this_property": ["r²SCAN single point with electric field gradients (9 atoms, 2,880 k-points): 90 s on 16 vCPUs (Intel Xeon).", "r²SCAN single point with electric field gradients on a coarser k-mesh as a check (9 atoms, 1,512 k-points): 45 s on 16 vCPUs (Intel Xeon).", "r²SCAN single point (9 atoms, 675 k-points): 15 s on 16 vCPUs (AMD EPYC).", "Together these used 40 vCPU-minutes."]}}